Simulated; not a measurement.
{"formula": "BaSrS2", "space_group": "R-3m", "property": "Seebeck coefficient against doping and temperature", "of": {"carriers": "electrons"}, "method": {"name": "Boltzmann equation at a constant relaxation time, on r²SCAN's bands with spin–orbit coupling and without rVV10", "program": "The DFT code and BoltzTraP2 26.3.1", "known_error": "In our only tests with gaps over 1 eV in r²SCAN, on three oxides and TiCoSb, whose gaps reach 2.2 eV, it fell short of all 14 measured coefficients, typically by a third."}, "notes": ["BoltzTraP2 interpolated the bands from 243 k-points that symmetry leaves distinct, and misses further points near the edges by about 4 meV.", "Each mass is that of one parabolic band with as many electrons and the same conductivity or Seebeck coefficient.", "The values without an axis are for grains of all orientations side by side.", "While one sign of carrier conducts, the coefficient depends on how the relaxation time changes with energy, and not on its length. The second set of values has scattering in proportion to the density of states, which in doped crystals missed measurements by more, nearly always falling short, and sometimes had the wrong sign.", "The highest power factor is sought among the dopings of 10¹⁷ to 10²¹ per cm³ that give the coefficient the carriers' own sign, and leave the Fermi level within 0.5 eV of the gap.", "Doping only moves the Fermi level in the static crystal's bands, which is crude at 10²¹ per cm³. Phonon drag and polarons are left out, and whether the crystal can be so doped or so heated isn't calculated.", "The remaining notes are on the crystal's structure and ground state.", "The gap in r²SCAN+rVV10 is typically 20 to 30% too narrow, by our tests."], "values": {"net_doping_per_cm3": [1e+18, 1e+19, 1e+20, 1e+21], "seebeck_coefficient_microvolt_per_K": {"300 K": [-501, -306, -129, -32], "600 K": [-592, -394, -204, -64], "900 K": [-645, -447, -253, -93]}, "seebeck_coefficient_with_scattering_by_density_of_states_microvolt_per_K": {"300 K": [-452, -259, -95, -19], "600 K": [-544, -347, -162, -40], "900 K": [-597, -399, -208, -61]}, "seebeck_coefficient_by_axis_microvolt_per_K": {"a": {"300 K": [-501, -306, -129, -32], "600 K": [-592, -394, -204, -64], "900 K": [-645, -447, -254, -94]}, "c": {"300 K": [-501, -305, -129, -33], "600 K": [-591, -394, -204, -64], "900 K": [-644, -446, -253, -92]}}, "conductivity_over_relaxation_time_1e18_per_ohm_m_s": {"300 K": [0.064, 0.64, 6.3, 59], "600 K": [0.063, 0.63, 6.2, 58], "900 K": [0.061, 0.61, 6.1, 58]}, "conductivity_over_relaxation_time_by_axis_1e18_per_ohm_m_s": {"a": {"300 K": [0.064, 0.64, 6.4, 59], "600 K": [0.063, 0.63, 6.3, 59], "900 K": [0.062, 0.62, 6.2, 59]}, "c": {"300 K": [0.063, 0.63, 6.2, 58], "600 K": [0.062, 0.62, 6.1, 57], "900 K": [0.061, 0.6, 6.0, 57]}}, "fermi_level_above_the_conduction_band_bottom_eV": {"300 K": [-0.08, -0.02, 0.06, 0.33], "600 K": [-0.23, -0.1, 0.03, 0.32], "900 K": [-0.39, -0.21, -0.01, 0.31]}, "conductivity_mass_in_electron_masses": {"300 K": [0.44, 0.44, 0.45, 0.48], "600 K": [0.45, 0.45, 0.45, 0.48], "900 K": [0.46, 0.46, 0.46, 0.49]}, "seebeck_mass_in_electron_masses": {"300 K": [1.1, 1.1, 1.1, 1.1], "600 K": [1.1, 1.1, 1.1, 1.1], "900 K": [1.1, 1.1, 1.1, 1.1]}, "highest_power_factor_over_relaxation_time_1e10_W_per_m_K2_s": {"300 K": 11, "600 K": 29, "900 K": 53}, "doping_at_that_power_factor_per_cm3": {"300 K": 1e+20, "600 K": 3e+20, "900 K": 5e+20}, "seebeck_coefficient_at_that_power_factor_microvolt_per_K": {"300 K": -129, "600 K": -133, "900 K": -133}, "gap_of_these_bands_eV": 2.61}, "structure": {"cell": {"a": 4.382, "c": 21.543}, "sites": [["Ba", "3a", 0, 0, 0], ["Sr", "3b", 0, 0, 0.5], ["S", "6c", 0, 0, 0.2453]], "relaxed_in": "r²SCAN+rVV10", "starting_structure": "a calculated one from the Alexandria database"}, "ground_state": {"method": "r²SCAN+rVV10", "program": "dft", "energy_above_hull_meV_per_atom": 13, "magnetic_order": "none"}, "notes_on_the_results": {"notes": ["The bands have a gap of 2.61 eV, against a gap of 2.64 eV without spin–orbit coupling.", "Within 0.3 eV of their bottom, the conduction bands have minima at the zone-boundary point k = (0, 0.5, 1) (3 valleys). Here k is in the reciprocal axes of the conventional cell. Valleys with a barrier of under 15 meV between them count as one."]}, "run_times": {"this_property": ["r²SCAN single point, 2 runs (4 atoms): 6 s (108 k-points) and 8 s (392 k-points) on 4 vCPUs (AMD EPYC).", "r²SCAN single point with band energies, 2 runs (4 atoms, 108 k-points): 6 s (bands at 8 k-points) and 8 s (bands at 68 k-points) on 4 vCPUs (AMD EPYC).", "r²SCAN+SOC single point with band energies (4 atoms, 108 k-points, bands at 48 k-points): 18 s on 4 vCPUs (Intel Xeon).", "r²SCAN+SOC single point with band energies, 2 runs (4 atoms, 108 k-points): 12 s (bands at 81 k-points) and 19 s (bands at 154 k-points) on 16 vCPUs (Intel Xeon).", "BoltzTraP2, band interpolation and Boltzmann transport (4 atoms, 6 bands, 243 irreducible k-points): 5 s on 4 vCPUs (AMD EPYC).", "BoltzTraP2, band interpolation and search for valleys (4 atoms, 6 bands, 243 irreducible k-points): 3 s on 4 vCPUs (AMD EPYC).", "Together these used 12 vCPU-minutes."]}}